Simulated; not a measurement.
{"formula": "TiC2N6H12F6", "space_group": "C2/m", "property": "phonon spectrum", "method": {"name": "harmonic phonons by finite displacements in r²SCAN+rVV10", "program": "The DFT code for the forces and phonopy 4.13 for the dynamical matrices, with our own scripts for the force constants, their interpolation and the sums", "known_error": "In our tests of r²SCAN on insulators without moments, the highest optical frequency at Γ, without any longitudinal shift, was typically 1.3% from the measured one (91 crystals) and the entropy at 298 K 1.2% (62), with nine in ten within about 6 and 4%, but one soft polar mode was 30% too low. Those tests had phonopy's usual interpolation, and not this one, which hasn't been tested against measurement. It's least sure for the softest sound waves, which it can make too stiff or too soft, and so for the displacements, above all in layers, chains or molecules."}, "notes": ["The force constants are from frozen waves at 6 distinct wavevectors, on a superlattice that is at least 11 Å across. One further wave was calculated apart, and the interpolation doesn't use it.", "The LO–TO splitting is from Born charges and ε∞ found by perturbation theory with r²SCAN.", "The optical frequencies at Γ are without the shift of the longitudinal modes.", "The sums over the modes are given whether or not the crystal survives to each temperature, and leave out anharmonicity and thermal expansion.", "The low modes, which move whole molecules or free atoms against one another, weren't tested against measurement.", "An instability between the calculated wavevectors could be missed, as could a weak one to a uniform strain.", "The Debye temperature is that of a Debye spectrum with the same mean frequency, and can lie far from the usual one, which rests on the sound waves.", "Wavevectors q are in the reciprocal axes of the conventional cell.", "The remaining notes are on the crystal's structure and ground state.", "In a crystal of molecules, the gap in r²SCAN+rVV10 was typically 35 to 45% narrower than by G₀W₀ in our tests."], "caution": "Some of these results are doubtful; see the notes after them.", "values": {"has_imaginary_modes": false, "highest_frequency_cm-1": 3599, "optical_frequencies_at_gamma_cm-1": [49, 72, 82, 91, 109, 112, 114, 133, 138, 139, 140, 146, 156, 167, 185, 187, 224, 243, 257, 262, 283, 295, 301, 302, 394, 431, 450, 467, 470, 487, 496, 533, 538, 542, 548, 554, 558, 571, 574, 585, 594, 655, 723, 729, 732, 742, 748, 762, 1031, 1033, 1079, 1081, 1154, 1157, 1158, 1163, 1596, 1602, 1606, 1613, 1683, 1687, 1695, 1706, 1717, 1721, 3415, 3417, 3427, 3428, 3475, 3487, 3534, 3535, 3553, 3557, 3560, 3561], "highest_longitudinal_frequency_at_gamma_cm-1": 3598, "frequencies_at_zone_boundary_cm-1": {"q = (1/2, 1/2, 0)": [33, 36, 57, 82, 90, 92, 105, 112, 120, 125, 131, 140, 146, 154, 156, 165, 171, 177, 187, 194, 218, 259, 265, 291, 302, 305, 306, 412, 418, 454, 465, 472, 488, 497, 514, 541, 549, 551, 552, 561, 583, 599, 611, 614, 646, 721, 724, 729, 733, 743, 764, 1030, 1031, 1087, 1088, 1152, 1152, 1157, 1160, 1602, 1604, 1610, 1614, 1681, 1698, 1700, 1709, 1714, 1720, 3418, 3419, 3440, 3443, 3469, 3473, 3535, 3538, 3555, 3557, 3561, 3598], "q = (1, 0, 1/2)": [34, 41, 55, 81, 93, 108, 108, 112, 115, 116, 130, 133, 140, 142, 156, 170, 177, 183, 195, 202, 215, 260, 267, 282, 298, 299, 304, 441, 454, 468, 485, 486, 487, 506, 520, 525, 550, 550, 554, 554, 582, 602, 610, 620, 642, 691, 738, 739, 741, 744, 774, 1030, 1031, 1085, 1088, 1150, 1154, 1156, 1160, 1596, 1602, 1612, 1616, 1682, 1691, 1697, 1704, 1711, 1721, 3427, 3429, 3430, 3433, 3468, 3471, 3536, 3537, 3552, 3553, 3562, 3589], "q = (1, 0, 0)": [36, 51, 51, 78, 91, 105, 108, 114, 120, 121, 124, 131, 152, 153, 157, 166, 168, 181, 186, 193, 217, 259, 267, 293, 298, 302, 305, 390, 453, 455, 458, 476, 487, 491, 530, 550, 550, 551, 551, 560, 583, 594, 610, 622, 647, 726, 726, 728, 738, 743, 755, 1030, 1031, 1084, 1090, 1151, 1152, 1156, 1161, 1596, 1606, 1610, 1614, 1682, 1691, 1706, 1706, 1707, 1725, 3428, 3428, 3430, 3436, 3469, 3477, 3535, 3537, 3551, 3555, 3561, 3597], "q = (0, 0, 1/2)": [38, 45, 46, 59, 67, 84, 96, 102, 120, 124, 126, 129, 136, 143, 149, 152, 155, 183, 191, 218, 248, 259, 265, 285, 296, 296, 301, 433, 434, 466, 468, 476, 502, 508, 522, 537, 539, 550, 554, 569, 579, 591, 595, 662, 683, 699, 724, 745, 749, 773, 773, 1032, 1032, 1080, 1080, 1153, 1157, 1160, 1162, 1597, 1601, 1606, 1614, 1676, 1682, 1704, 1710, 1719, 1721, 3416, 3416, 3426, 3428, 3473, 3495, 3534, 3535, 3554, 3555, 3558, 3563], "q = (1/2, 1/2, 1/2)": [52, 53, 55, 78, 88, 102, 106, 114, 117, 125, 133, 134, 144, 145, 153, 168, 174, 182, 187, 192, 220, 261, 268, 282, 297, 301, 302, 444, 458, 462, 466, 471, 485, 512, 548, 549, 549, 550, 560, 566, 586, 595, 605, 608, 636, 708, 712, 736, 738, 757, 779, 1030, 1031, 1086, 1088, 1152, 1152, 1156, 1159, 1602, 1603, 1610, 1610, 1677, 1688, 1704, 1707, 1715, 1716, 3418, 3419, 3439, 3443, 3468, 3468, 3535, 3538, 3556, 3558, 3560, 3582]}, "dispersion_cm-1": {"(ζ, 0, 0)": {"ζ = 0": [0, 0, 0, 49, 72, 82, 92, 109, 112, 114, 133, 138, 139, 140, 151, 156, 167, 187, 197, 224, 243, 257, 263, 283, 301, 301, 312, 394, 450, 453, 467, 470, 487, 503, 533, 542, 545, 548, 554, 564, 574, 585, 594, 616, 655, 723, 729, 733, 742, 748, 762, 1031, 1033, 1079, 1081, 1156, 1157, 1158, 1163, 1596, 1602, 1608, 1613, 1687, 1695, 1702, 1706, 1719, 1721, 3417, 3427, 3428, 3433, 3475, 3487, 3534, 3535, 3553, 3557, 3560, 3592], "ζ = 1/2*": [26, 32, 50, 69, 82, 87, 107, 107, 116, 116, 132, 133, 139, 144, 155, 164, 166, 183, 188, 213, 233, 258, 265, 288, 300, 301, 309, 392, 451, 456, 466, 471, 486, 494, 532, 544, 549, 550, 552, 569, 580, 584, 599, 619, 653, 725, 727, 731, 741, 744, 758, 1031, 1032, 1081, 1085, 1154, 1156, 1156, 1162, 1596, 1604, 1610, 1613, 1685, 1692, 1704, 1707, 1712, 1725, 3423, 3426, 3428, 3434, 3471, 3483, 3535, 3536, 3552, 3556, 3561, 3594], "ζ = 1": [36, 51, 51, 78, 91, 105, 108, 114, 120, 121, 124, 131, 152, 153, 157, 166, 168, 181, 186, 193, 217, 259, 267, 293, 298, 302, 305, 390, 453, 455, 458, 476, 487, 491, 530, 550, 550, 551, 551, 560, 583, 594, 610, 622, 647, 726, 726, 728, 738, 743, 755, 1030, 1031, 1084, 1090, 1151, 1152, 1156, 1161, 1596, 1606, 1610, 1614, 1682, 1691, 1706, 1706, 1707, 1725, 3428, 3428, 3430, 3436, 3469, 3477, 3535, 3537, 3551, 3555, 3561, 3597]}, "(0, ζ, 0)": {"ζ = 0": [0, 0, 0, 49, 72, 82, 91, 109, 113, 114, 133, 138, 139, 146, 149, 156, 167, 185, 200, 224, 243, 257, 262, 295, 301, 301, 303, 394, 431, 450, 467, 470, 487, 497, 533, 538, 548, 552, 554, 558, 571, 574, 594, 622, 655, 723, 729, 732, 742, 748, 764, 1031, 1033, 1079, 1081, 1154, 1157, 1162, 1163, 1600, 1602, 1606, 1613, 1683, 1695, 1706, 1711, 1717, 1721, 3415, 3417, 3427, 3446, 3475, 3487, 3534, 3538, 3553, 3560, 3561, 3593], "ζ = 1/2*": [35, 38, 69, 75, 93, 94, 97, 111, 119, 121, 140, 140, 144, 149, 159, 161, 176, 177, 185, 196, 219, 259, 266, 290, 294, 308, 311, 407, 424, 452, 468, 474, 479, 489, 535, 542, 550, 551, 555, 561, 571, 600, 610, 619, 642, 722, 723, 726, 738, 741, 765, 1030, 1031, 1087, 1088, 1153, 1154, 1156, 1159, 1603, 1604, 1611, 1611, 1682, 1699, 1700, 1711, 1712, 1718, 3417, 3420, 3439, 3444, 3470, 3472, 3535, 3538, 3554, 3558, 3560, 3599], "ζ = 1": [36, 51, 51, 78, 91, 105, 108, 114, 120, 121, 124, 131, 152, 153, 157, 166, 168, 181, 186, 193, 217, 259, 267, 293, 298, 302, 305, 390, 453, 455, 458, 476, 487, 491, 530, 550, 550, 551, 551, 560, 583, 594, 610, 622, 647, 726, 726, 728, 738, 743, 755, 1030, 1031, 1084, 1090, 1151, 1152, 1156, 1161, 1596, 1606, 1610, 1614, 1682, 1691, 1706, 1706, 1707, 1725, 3428, 3428, 3430, 3436, 3469, 3477, 3535, 3537, 3551, 3555, 3561, 3597]}, "(0, 0, ζ)": {"ζ = 0": [0, 0, 0, 49, 72, 82, 94, 109, 112, 114, 133, 138, 139, 140, 146, 156, 167, 185, 187, 224, 243, 257, 269, 283, 295, 301, 301, 394, 450, 467, 470, 487, 496, 532, 533, 538, 542, 548, 554, 571, 574, 585, 594, 655, 703, 723, 729, 736, 747, 748, 762, 1031, 1033, 1079, 1081, 1154, 1157, 1158, 1163, 1596, 1602, 1606, 1613, 1683, 1687, 1695, 1706, 1718, 1721, 3415, 3417, 3427, 3428, 3480, 3487, 3534, 3535, 3553, 3557, 3560, 3561], "ζ = 1/4*": [23, 28, 46, 50, 68, 83, 91, 108, 117, 121, 130, 134, 136, 144, 145, 152, 163, 185, 188, 221, 246, 258, 268, 284, 295, 298, 301, 424, 445, 455, 465, 472, 503, 521, 530, 537, 546, 551, 553, 566, 583, 586, 594, 661, 693, 705, 721, 745, 748, 762, 769, 1031, 1033, 1079, 1081, 1155, 1155, 1161, 1161, 1596, 1602, 1606, 1614, 1679, 1684, 1700, 1708, 1717, 1722, 3416, 3417, 3426, 3428, 3475, 3492, 3534, 3535, 3553, 3556, 3558, 3563], "ζ = 1/2": [38, 45, 46, 59, 67, 84, 96, 102, 120, 124, 126, 129, 136, 143, 149, 152, 155, 183, 191, 218, 248, 259, 265, 285, 296, 296, 301, 433, 434, 466, 468, 476, 502, 508, 522, 537, 539, 550, 554, 569, 579, 591, 595, 662, 683, 699, 724, 745, 749, 773, 773, 1032, 1032, 1080, 1080, 1153, 1157, 1160, 1162, 1597, 1601, 1606, 1614, 1676, 1682, 1704, 1710, 1719, 1721, 3416, 3416, 3426, 3428, 3473, 3495, 3534, 3535, 3554, 3555, 3558, 3563]}}, "density_of_states": {"bin_width_cm-1": 200, "percent_of_modes": [24, 9, 19, 11, 0, 10, 0, 1, 12, 0, 0, 0, 0, 0, 0, 0, 0, 15]}, "mean_frequency_cm-1": 1061, "mean_frequency_by_element_cm-1": {"Ti": 356, "C": 1011, "N": 658, "H": 1720, "F": 279}, "debye_temperature_of_the_mean_frequency_K": 2035, "widest_gap_cm-1": 1690, "branch_groups": [{"branches": 21, "range_cm-1": [0, 248], "kinetic_energy_percent": {"N": 44, "F": 39}}, {"branches": 2, "range_cm-1": [257, 269], "kinetic_energy_percent": {"F": 84, "Ti": 12}}, {"branches": 4, "range_cm-1": [281, 319], "kinetic_energy_percent": {"F": 85}}, {"branches": 24, "range_cm-1": [390, 779], "kinetic_energy_percent": {"H": 53, "F": 20, "N": 13}}, {"branches": 2, "range_cm-1": [1030, 1033], "kinetic_energy_percent": {"N": 84, "H": 16}}, {"branches": 2, "range_cm-1": [1079, 1090], "kinetic_energy_percent": {"H": 87, "N": 12}}, {"branches": 4, "range_cm-1": [1150, 1163], "kinetic_energy_percent": {"H": 67, "N": 30}}, {"branches": 4, "range_cm-1": [1596, 1616], "kinetic_energy_percent": {"H": 56, "C": 40}}, {"branches": 6, "range_cm-1": [1676, 1725], "kinetic_energy_percent": {"H": 60, "N": 21, "C": 19}}, {"branches": 4, "range_cm-1": [3415, 3446], "kinetic_energy_percent": {"H": 96}}, {"branches": 2, "range_cm-1": [3466, 3495], "kinetic_energy_percent": {"H": 95}}, {"branches": 2, "range_cm-1": [3534, 3539], "kinetic_energy_percent": {"H": 90, "N": 10}}, {"branches": 4, "range_cm-1": [3551, 3599], "kinetic_energy_percent": {"H": 90}}], "zero_point_energy_meV_per_atom": 197.3, "vibrational_free_energy_meV_per_atom": {"50 K": 197, "100 K": 195, "200 K": 188, "298 K": 176, "600 K": 116, "1000 K": -4}, "vibrational_entropy_J_per_K_mol_atoms": {"50 K": 1.5, "100 K": 4.3, "200 K": 9.4, "298 K": 13.8, "600 K": 24.0, "1000 K": 33.4}, "isochoric_heat_capacity_J_per_K_mol_atoms": {"50 K": 2.7, "100 K": 5.6, "200 K": 9.5, "298 K": 12.2, "600 K": 16.9, "1000 K": 19.8}, "isochoric_specific_heat_at_298_K_J_per_g_K": 1.17, "mean_on_site_force_constant_N_per_m": {"Ti": 504, "C": 994, "N": 892, "H": 270, "F": 122}, "rms_displacement_along_one_axis_at_298_K_Å": {"Ti": 0.139, "C": 0.15, "N": 0.176, "H": 0.213, "F": 0.179}, "rms_displacement_along_one_axis_at_0_K_Å": {"Ti": 0.049, "C": 0.065, "N": 0.079, "H": 0.144, "F": 0.075}, "rms_displacement_by_axis_at_298_K_Å": {"Ti": {"a": 0.125, "b": 0.13, "c": 0.153}, "C": {"a": 0.146, "b": 0.146, "c": 0.157}, "N": {"a": 0.153, "b": 0.153, "c": 0.206}, "H": {"a": 0.186, "b": 0.186, "c": 0.248}, "F": {"a": 0.153, "b": 0.174, "c": 0.197}}}, "structure": {"cell": {"a": 12.844, "b": 7.343, "c": 5.889, "beta": 114.96}, "sites": [["Ti", "2a", 0, 0, 0], ["C", "4i", 0.2736, 0, 0.7251], ["N", "4i", 0.3775, 0, 0.7266], ["N", "8j", 0.2211, 0.157, 0.7208], ["H", "8j", 0.0796, 0.3816, 0.2591], ["H", "8j", 0.1438, 0.1587, 0.7284], ["H", "8j", 0.2363, 0.2235, 0.2577], ["F", "4i", 0.1601, 0, 0.175], ["F", "8j", 0.0126, 0.1808, 0.7887]], "relaxed_in": "r²SCAN+rVV10", "starting_structure": "a calculated one from the Materials Project"}, "ground_state": {"method": "r²SCAN+rVV10", "program": "dft", "energy_above_hull_meV_per_atom": 2, "magnetic_order": "none"}, "notes_on_the_results": {"notes": ["For the interpolation, each force constant, apart from the dipoles' part, which is summed by Ewald's method, is shared among its pair's periodic images, with weights that fall as the seventh power of their distance, and the shares are then adjusted to meet Born and Huang's conditions of rotational invariance and zero stress. That leaves the modes at the superlattice's own wavevectors as they were calculated.", "Calculated apart, the lowest mode is 23 cm⁻¹ at q = (1/4, 0, 1/8), where the interpolation gives 22.", "The zone's boundary is listed only where a wave doubles the cell. The softest mode there has 43% of its kinetic energy on F, 27% on N and 19% on Ti.", "The displacements are rough, since they rest on long waves that slide layers, chains or molecules past one another.", "The dispersion's lines are in the reciprocal axes of the conventional cell, and run from Γ up to the wave that doubles the primitive cell. A point with * is interpolated, which is least sure for the lowest branches, and can make a real mode imaginary, or an imaginary one real. At ζ = 0 the longitudinal modes have their shift for that direction.", "The remaining notes are on the crystal's structure and ground state.", "The crystal's relaxation began in space group Cm with 27 atoms in the primitive cell, and ended within 0.03 Å of the higher symmetry of space group C2/m."]}, "run_times": {"this_property": ["r²SCAN+rVV10 single point, 224 runs: from 7 s (27 atoms, 64 k-points) to 2.7 min (216 atoms, 12 k-points) on 16 vCPUs (Intel Xeon), summing to 1.8 h.", "r²SCAN DFPT permittivity and Born charges with their ground state (27 atoms, 36 k-points, further k-points of its own for the field's response): 27 s on 16 vCPUs (Intel Xeon).", "phonopy, phonon spectrum and thermal properties from given force constants (27 atoms): 16 s on 4 vCPUs (AMD EPYC).", "phonopy, phonon spectrum and thermal properties from given force constants (27 atoms): 3.3 min on 1 vCPU (Intel Xeon).", "phonopy, phonon density of states from given force constants (27 atoms): 75 s on 1 vCPU (Intel Xeon).", "phonopy, phonon dispersion from given force constants (27 atoms): 1 s on 1 vCPU (Intel Xeon).", "Together these used 30 vCPU-hours."]}}